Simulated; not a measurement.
{"formula": "MnSnS2", "space_group": "R-3m", "property": "band gap", "method": {"name": "HSE06, without phonons or spin–orbit coupling", "program": "dft", "known_error": "In our tests HSE06 left no gap in two magnets that are measured to have one of about 1 eV or more."}, "notes": ["The calculation keeps the crystal's symmetry, so it could miss a gap that needs orbitals or charges to order, or atoms to pair.", "The remaining notes are on the crystal's structure and ground state.", "Without a U, r²SCAN can turn an insulating sulfide or selenide with moments into a metal, as r²SCAN did GaV₄S₈ in our tests, though most such metals had no gap in HSE06 either.", "r²SCAN can give a metal moments that are too large, or that the real one lacks, and can choose the wrong order."], "structure": {"cell": {"a": 3.46, "c": 24.651}, "sites": [["Mn", "3a", 0, 0, 0], ["Sn", "3b", 0, 0, 0.5], ["S", "6c", 0, 0, 0.3877]], "relaxed_in": "r²SCAN", "starting_structure": "a calculated one from the Alexandria database"}, "values": {"band_gap_eV": 0.0}, "ground_state": {"method": "r²SCAN", "program": "dft", "energy_above_hull_meV_per_atom": 195, "band_gap_eV": 0.0, "band_gap_with_spin_orbit_eV": 0.0, "magnetic_order": "ferromagnetic"}, "notes_on_the_results": {"notes": ["Neither spin has a gap at the Fermi level in HSE06."]}, "run_times": {"this_property": ["HSE06 single point with band energies, 2 runs (4 atoms, 256 k-points, bands at 5 k-points, spin-polarised): 24 to 36 s each on 16 vCPUs (AMD EPYC).", "PBEsol+U single point, 6 runs (4 atoms, 49 k-points, spin-polarised): 5 to 7 s each on 4 vCPUs (AMD EPYC), summing to 36 s.", "PBEsol+U search for the lowest filling of the orbitals (4 atoms, 49 k-points, spin-polarised, light settings): 3 s on 4 vCPUs (AMD EPYC).", "Together these used 19 vCPU-minutes."]}}